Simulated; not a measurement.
{"material": "amorphous SiO₂/largely crystalline HfO₂ with an oxide layer of 75% Ga and 25% C", "family": "dipole layers between amorphous silica and largely crystalline hafnia", "design": {"dopant": "C", "codopant": "Ga", "share": 75}, "added_cations_1e14_per_cm2": {"C": 1.81, "Ga": 5.44}, "method": "Learned potentials made this structure. NEP89 quenched the two films, and PET-MAD relaxed them, and then, with every mass set to 25 u, melted the middle of the stack at 5000 K, held it at 3200 K for 4.5 ps, cooled it to 1400 K in 9 ps and then to 100 K, and relaxed it. r²SCAN at 500 eV (PAW, Γ point, dipole correction) then relaxed it for up to 12 steps, towards 0.12 eV/Å. Atoms tagged 0 stayed where the potentials put them, and those tagged 2 moved as one body. The undoped stacks' and crystalline oxides' values were calculated beforehand in the DFT code, with the same PAW files. A threshold shift is the vacuum step of a blank, which is the same stack with a layer of HfO₂, less this stack's. In trials with C alone, no chain of bonds joined the silica to the hafnia in 12 of 16 cells. The shift of such a cell is that of two separate faces with the oxide between them, and not of a bonded gate stack. About half of the carbon was free CO₂.", "check_against_measurements": "This method missed its check: for six elements, differences between mean shifts were 0.32 V off, where 0.25 was allowed and predicting no change gives 0.44. That supports a large change's direction, and not its size. The other quantities are unchecked. No measured shift was compared for C. No measured shift was compared for Ga.", "limits": "There is no silicon channel, gate metal or fixed charge, and the layer was put at the interface by hand. The potentials have no explicit long-range electrostatics. PET-MAD's energies favour large dipoles more than r²SCAN's do, so it probably exaggerates differences between layers. The slab's free faces can set its gap. The melt's height is fixed by an assumed volume for each oxide, which the added thickness mostly repeats.", "note": "This is one small glass. Its step scatters from glass to glass by 0.6 to 1.2 V, depending on the layer, so only the mean of many is a prediction. A state's shares are as the DFT code divides it among the atoms, and another division would give other shares.", "zero_of_the_shifts": "The blank only adds HfO₂ to HfO₂, which should shift nothing, yet its vacuum step lies 0.26 ± 0.05 V from that of the stack with no layer, for an unknown cause. So the zero of these shifts is unsure by about that much, and those from the blank were mostly more negative than the measured ones.", "threshold_shift_of_all_cells_V": {"mean": 0.051, "standard_error": 0.082, "cells": 126, "mean_from_the_stack_with_no_layer": 0.314}, "r2SCAN": {"vacuum_step_hafnia_less_silica_eV": -1.863, "slab_gap_eV": 3.554, "highest_filled_state_shares": {"O": 0.94, "Si": 0.01, "Hf": 0.03, "Ga": 0.02, "C": 0.0}, "lowest_empty_state_shares": {"O": 0.5, "Si": 0.01, "Hf": 0.21, "Ga": 0.28, "C": 0.0}, "threshold_shift_V": 0.002, "largest_force_left_eV_per_angstrom": 0.577, "dopants": {"C": {"effective_coordination_number": 1.99, "oxygen_bond_angstrom": 1.162, "share_of_its_oxygens_on_Si": 0.0, "share_of_its_oxygens_on_Hf": 0.25}, "Ga": {"effective_coordination_number": 3.62, "oxygen_bond_angstrom": 1.832, "share_of_its_oxygens_on_Si": 0.32, "share_of_its_oxygens_on_Hf": 0.63}}, "Si_O_Si_bridges": 43, "oxygens_on_one_Si": 10, "O_O_bonds": 0}, "structure_from_the_learned_potentials": {"cell_angstrom": [10.5, 10.5, 29.0], "elements": "O O O O Si O Si O O O O O Si O O Si Si Si O Si Si O O O Si O Si O O Si O O O Si O O O O O Si Si O O Si O O O O O Si Si O O O O O O Si Si O Si O O O Si Si O O Si O O Si O Hf Hf O O O O O O O O O O O O Hf O O Hf Hf O O O Hf Hf O O Hf O Hf Hf O Hf Hf Hf Hf O O Hf O Hf O O O O O O O O O O Hf O O O O Hf Hf Hf Hf O O O O Hf O Hf O O Hf O O Ga O O Ga O C O O O Ga Ga O O Ga O O O O O Ga C", "tags": "010011110010000101000110111100010010000011101100100010111111000110101101212112222211122112221222111211121121112222121111211121222112122222212111111111111111111111111", "positions_angstrom": [[7.958, 3.794, 7.614], [6.187, 8.624, 10.003], [5.118, 6.359, 5.314], [9.864, 5.05, 6.063], [2.889, 9.731, 9.509], [0.841, 2.825, 9.768], [3.796, 4.975, 10.621], [6.249, 10.227, 12.082], [9.252, 0.925, 7.765], [0.346, 1.408, 5.632], [5.14, 5.815, 10.167], [6.62, 9.999, 7.628], [1.799, 3.466, 8.576], [5.679, 4.941, 7.403], [5.818, 0.955, 5.455], [9.036, 7.704, 12.185], [1.825, 1.175, 6.31], [6.082, 8.68, 11.624], [1.164, 7.209, 6.521], [4.845, 2.131, 6.006], [5.746, 4.946, 5.77], [6.561, 3.823, 9.669], [5.962, 5.185, 17.779], [1.703, 10.051, 6.315], [0.941, 1.29, 10.315], [4.759, 7.939, 12.202], [7.447, 4.67, 18.297], [7.127, 5.046, 11.823], [5.318, 7.782, 7.643], [0.31, 5.913, 7.095], [3.46, 8.271, 5.969], [2.884, 6.219, 11.136], [8.858, 8.914, 8.794], [5.643, 9.071, 8.577], [2.826, 8.867, 10.84], [2.117, 8.838, 8.394], [7.311, 4.863, 5.305], [4.976, 3.59, 5.254], [1.847, 2.175, 7.598], [2.095, 8.552, 6.796], [8.944, 7.322, 9.262], [7.269, 7.317, 16.491], [7.949, 0.592, 10.203], [9.296, 1.217, 6.136], [9.156, 6.606, 13.372], [3.11, 4.078, 9.405], [4.357, 10.012, 8.895], [9.771, 6.56, 8.12], [7.587, 6.392, 9.413], [6.4, 3.652, 8.087], [5.002, 7.804, 6.043], [8.697, 2.614, 5.56], [9.582, 7.176, 10.74], [8.28, 0.032, 5.586], [10.485, 0.133, 9.725], [8.682, 0.682, 12.795], [2.165, 7.776, 13.105], [9.018, 0.011, 9.095], [7.416, 0.844, 11.76], [9.953, 9.032, 12.388], [6.719, 10.214, 5.99], [3.318, 1.574, 5.732], [5.481, 2.404, 7.516], [0.555, 1.217, 11.875], [10.221, 0.134, 12.773], [8.514, 4.124, 6.117], [2.402, 0.72, 9.912], [6.064, 8.851, 5.366], [6.683, 5.361, 10.252], [7.434, 7.955, 12.117], [1.253, 4.799, 7.827], [3.143, 7.664, 11.864], [6.364, 2.426, 21.923], [9.044, 9.532, 19.581], [7.829, 2.424, 23.315], [2.651, 0.835, 19.794], [10.314, 4.155, 20.094], [1.111, 5.927, 21.926], [1.111, 9.431, 21.922], [1.114, 2.43, 21.932], [9.087, 9.44, 21.725], [3.875, 7.68, 23.682], [7.934, 3.911, 16.898], [7.931, 0.805, 19.382], [3.928, 4.04, 15.935], [6.681, 4.172, 23.745], [3.838, 9.441, 21.726], [9.738, 3.228, 16.004], [1.958, 8.257, 15.78], [3.873, 4.178, 23.692], [5.251, 7.675, 22.216], [7.833, 5.923, 23.314], [7.326, 8.815, 18.867], [1.436, 7.679, 23.735], [9.089, 2.427, 21.733], [5.245, 0.677, 22.215], [3.712, 5.71, 19.537], [4.994, 9.392, 17.907], [4.864, 7.619, 19.986], [10.495, 0.68, 22.217], [5.152, 0.621, 19.959], [1.146, 0.704, 18.382], [1.974, 7.515, 17.493], [6.686, 7.674, 23.741], [5.753, 3.729, 16.157], [3.816, 9.57, 19.631], [7.834, 9.428, 23.312], [9.166, 2.447, 19.666], [10.397, 0.653, 20.109], [4.386, 10.293, 14.572], [2.583, 5.927, 23.312], [6.36, 9.426, 21.926], [2.582, 2.428, 23.32], [9.121, 4.178, 23.689], [7.446, 0.122, 16.526], [1.429, 0.676, 23.744], [9.193, 3.925, 14.285], [10.15, 7.866, 20.106], [2.969, 4.026, 18.61], [6.406, 4.334, 14.266], [9.12, 0.676, 23.69], [1.785, 6.296, 19.272], [4.872, 4.12, 20.146], [10.204, 6.032, 19.393], [6.678, 0.677, 23.741], [3.9, 6.83, 17.763], [3.871, 0.68, 23.688], [1.433, 4.18, 23.746], [10.498, 7.679, 22.213], [3.986, 2.405, 19.339], [5.984, 7.557, 17.976], [10.497, 4.176, 22.221], [5.439, 2.216, 17.736], [9.088, 5.929, 21.729], [9.125, 7.68, 23.682], [3.841, 5.924, 21.729], [2.582, 9.431, 23.31], [3.838, 2.432, 21.734], [5.245, 4.173, 22.22], [7.546, 3.564, 19.435], [6.362, 5.922, 21.93], [6.428, 0.4, 18.123], [2.14, 9.208, 18.535], [2.161, 2.729, 14.012], [9.052, 7.435, 16.393], [9.843, 1.385, 15.57], [2.596, 1.765, 17.468], [8.14, 5.088, 13.472], [9.661, 8.71, 15.288], [4.956, 0.774, 14.71], [10.437, 6.798, 17.432], [4.23, 4.001, 11.853], [10.308, 2.261, 18.053], [2.442, 3.512, 16.864], [9.211, 10.323, 16.112], [5.534, 1.78, 14.862], [0.908, 4.208, 16.318], [5.865, 3.719, 12.535], [1.539, 4.838, 13.281], [6.715, 2.229, 12.063], [0.724, 10.427, 14.01], [10.048, 9.88, 17.825], [8.265, 5.984, 18.721], [1.142, 8.704, 14.258], [1.856, 3.788, 13.636]]}, "structure_after_r2SCAN": {"cell_angstrom": [10.5, 10.5, 29.0], "elements": "O O O O Si O Si O O O O O Si O O Si Si Si O Si Si O O O Si O Si O O Si O O O Si O O O O O Si Si O O Si O O O O O Si Si O O O O O O Si Si O Si O O O Si Si O O Si O O Si O Hf Hf O O O O O O O O O O O O Hf O O Hf Hf O O O Hf Hf O O Hf O Hf Hf O Hf Hf Hf Hf O O Hf O Hf O O O O O O O O O O Hf O O O O Hf Hf Hf Hf O O O O Hf O Hf O O Hf O O Ga O O Ga O C O O O Ga Ga O O Ga O O O O O Ga C", "tags": "010011110010000101000110111100010010000011101100100010111111000110101101212112222211122112221222111211121121112222121111211121222112122222212111111111111111111111111", "positions_angstrom": [[7.958, 3.794, 7.614], [6.208, 8.643, 10.003], [5.118, 6.359, 5.314], [9.864, 5.05, 6.063], [2.901, 9.709, 9.523], [0.842, 2.82, 9.75], [3.837, 4.956, 10.61], [6.257, 10.285, 12.063], [9.252, 0.925, 7.765], [0.346, 1.408, 5.632], [5.15, 5.825, 10.124], [6.62, 9.999, 7.628], [1.799, 3.466, 8.576], [5.679, 4.941, 7.403], [5.818, 0.955, 5.455], [9.115, 7.744, 12.152], [1.825, 1.175, 6.31], [6.136, 8.725, 11.622], [1.164, 7.209, 6.521], [4.845, 2.131, 6.006], [5.746, 4.946, 5.77], [6.574, 3.836, 9.665], [6.32, 5.237, 17.769], [1.703, 10.051, 6.315], [0.96, 1.29, 10.289], [4.837, 7.942, 12.205], [7.832, 4.7, 18.188], [7.193, 5.112, 11.765], [5.318, 7.782, 7.643], [0.31, 5.913, 7.095], [3.46, 8.271, 5.969], [2.942, 6.178, 11.194], [8.858, 8.914, 8.794], [5.643, 9.071, 8.577], [2.866, 8.818, 10.842], [2.117, 8.838, 8.394], [7.311, 4.863, 5.305], [4.976, 3.59, 5.254], [1.847, 2.175, 7.598], [2.095, 8.552, 6.796], [8.946, 7.328, 9.247], [7.659, 7.272, 16.375], [8.016, 0.584, 10.218], [9.296, 1.217, 6.136], [9.229, 6.661, 13.352], [3.113, 4.068, 9.412], [4.357, 10.012, 8.895], [9.771, 6.56, 8.12], [7.576, 6.428, 9.365], [6.4, 3.652, 8.087], [5.002, 7.804, 6.043], [8.697, 2.614, 5.56], [9.592, 7.15, 10.714], [8.28, 0.032, 5.586], [10.535, 0.117, 9.684], [8.73, 0.587, 12.821], [2.275, 7.718, 13.152], [9.052, 0.004, 9.089], [7.492, 0.839, 11.771], [10.084, 9.037, 12.281], [6.719, 10.214, 5.99], [3.318, 1.574, 5.732], [5.481, 2.404, 7.516], [0.541, 1.26, 11.837], [10.293, 0.117, 12.726], [8.514, 4.124, 6.117], [2.426, 0.7, 9.946], [6.064, 8.851, 5.366], [6.697, 5.387, 10.208], [7.522, 8.062, 12.114], [1.253, 4.799, 7.827], [3.226, 7.636, 11.88], [6.811, 2.43, 21.789], [9.479, 9.531, 19.444], [8.276, 2.427, 23.181], [3.098, 0.88, 19.594], [10.758, 4.151, 19.963], [1.558, 5.93, 21.792], [1.558, 9.434, 21.788], [1.561, 2.433, 21.798], [9.534, 9.443, 21.591], [4.322, 7.684, 23.548], [8.254, 3.977, 16.757], [8.37, 0.802, 19.256], [4.275, 4.1, 15.877], [7.128, 4.175, 23.611], [4.285, 9.444, 21.592], [10.044, 3.28, 15.836], [2.328, 8.548, 15.767], [4.32, 4.182, 23.558], [5.698, 7.678, 22.082], [8.281, 5.927, 23.18], [7.749, 8.808, 18.763], [1.883, 7.683, 23.601], [9.536, 2.431, 21.599], [5.692, 0.68, 22.081], [4.154, 5.714, 19.355], [5.396, 9.426, 17.808], [5.298, 7.608, 19.846], [10.942, 0.683, 22.083], [5.589, 0.629, 19.864], [1.566, 0.694, 18.202], [2.383, 7.556, 17.353], [7.134, 7.678, 23.607], [6.081, 3.743, 16.074], [4.225, 9.591, 19.509], [8.281, 9.432, 23.178], [9.607, 2.45, 19.526], [10.841, 0.657, 19.971], [4.528, 10.328, 14.656], [3.03, 5.93, 23.178], [6.808, 9.429, 21.792], [3.029, 2.431, 23.186], [9.568, 4.182, 23.555], [7.797, 0.043, 16.415], [1.877, 0.68, 23.61], [9.41, 4.0, 14.17], [10.595, 7.863, 19.968], [3.378, 3.961, 18.486], [6.622, 4.352, 14.186], [9.568, 0.679, 23.556], [2.23, 6.276, 19.12], [5.31, 4.132, 20.027], [10.654, 6.025, 19.262], [7.125, 0.68, 23.607], [4.299, 6.884, 17.604], [4.319, 0.683, 23.554], [1.88, 4.184, 23.612], [10.946, 7.683, 22.079], [4.457, 2.44, 19.271], [6.387, 7.59, 17.852], [10.944, 4.18, 22.087], [5.837, 2.215, 17.64], [9.535, 5.933, 21.595], [9.573, 7.684, 23.548], [4.288, 5.928, 21.595], [3.03, 9.435, 23.176], [4.286, 2.435, 21.6], [5.693, 4.176, 22.086], [7.981, 3.557, 19.286], [6.809, 5.926, 21.796], [6.844, 0.408, 18.022], [2.529, 9.185, 18.495], [2.874, 2.323, 13.845], [9.434, 7.358, 16.271], [10.022, 1.437, 15.434], [2.891, 1.687, 17.139], [8.279, 5.106, 13.379], [10.025, 8.668, 15.196], [5.12, 0.803, 14.742], [10.868, 6.77, 17.28], [4.351, 3.97, 11.804], [10.708, 2.266, 17.899], [2.778, 3.473, 16.726], [9.561, 10.316, 15.973], [5.749, 1.792, 14.832], [1.271, 4.168, 16.097], [5.991, 3.738, 12.48], [1.631, 3.983, 12.778], [6.906, 2.277, 12.065], [0.862, 10.449, 13.916], [10.442, 9.889, 17.669], [8.718, 5.976, 18.587], [1.351, 8.761, 14.272], [2.257, 3.156, 13.296]]}, "run_times": ["melt and quench of 2 cells with the learned potential PET-MAD, 64 runs (165 atoms): 2,053 to 5,381 s each on 4 vCPUs (AMD EPYC, Intel Xeon).", "r²SCAN relaxation, 126 runs (165 atoms): 139 to 1,157 s each on 16 vCPUs (AMD EPYC, Intel Xeon).", "HSE06 single point, 4 runs (165 atoms): 400 to 751 s each on 16 vCPUs (AMD EPYC, Intel Xeon)."]}